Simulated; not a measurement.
{"formula": "CsNaTiSe3", "space_group": "Cmcm", "property": "electric field gradients and quadrupole couplings", "method": {"name": "r²SCAN+rVV10", "program": "dft", "known_error": "In our tests on 74 crystals, 83 quadrupole couplings of various elements lay typically 10% from the measured ones, and within 25% four times in five, though small ones can be far off."}, "notes": ["The gradients are for atoms at rest. Vzz is the tensor's principal value of largest size. A coupling is the size of eQVzz/h, for the isotope's tabulated quadrupole moment Q (Stone, IAEA, INDC(NDS)-0833, 2021). A site's number counts its element's sites in the structure's order.", "The remaining notes are on the crystal's structure and ground state.", "The gap in r²SCAN+rVV10 is typically 20 to 30% too narrow, by our tests."], "values": {"sites": {"Cs": {"Vzz_1e21_V_per_m2": 7.31, "asymmetry": 0.48, "isotope": "133Cs", "quadrupole_coupling_size_MHz": 0.607, "highest_NQR_line_MHz": 0.127}, "Na": {"Vzz_1e21_V_per_m2": 0.36, "asymmetry": 0.69, "Vzz_axis": "along b (towards a neighbouring Se)", "isotope": "23Na", "quadrupole_coupling_size_MHz": 0.899, "highest_NQR_line_MHz": 0.484}, "Ti": {"Vzz_1e21_V_per_m2": 0.79, "asymmetry": 0.65, "isotope": "49Ti", "quadrupole_coupling_size_MHz": 4.73, "highest_NQR_line_MHz": 0.97}, "Se1": {"Vzz_1e21_V_per_m2": -0.97, "asymmetry": 0.17}, "Se2": {"Vzz_1e21_V_per_m2": -5.79, "asymmetry": 0.69}}}, "structure": {"cell": {"a": 7.494, "b": 13.447, "c": 7.095}, "sites": [["Cs", "4c", 0, 0.2551, 0.25], ["Na", "4c", 0, 0.569, 0.25], ["Ti", "4c", 0, 0.9481, 0.25], ["Se", "4c", 0, 0.7763, 0.25], ["Se", "8e", 0.2245, 0, 0]], "relaxed_in": "r²SCAN+rVV10", "starting_structure": "a calculated one, made by putting other elements into a structure from the Materials Project or the Crystallography Open Database and relaxing it with the learned potential PET-OMat"}, "ground_state": {"method": "r²SCAN+rVV10", "program": "dft", "energy_above_hull_meV_per_atom": 11, "magnetic_order": "none"}, "run_times": {"this_property": ["r²SCAN+rVV10 single point with electric field gradients (12 atoms, 120 k-points): 35 s on 4 vCPUs (Intel Xeon)."]}}